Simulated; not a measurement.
{"formula": "HfPSe", "space_group": "P4/nmm", "property": "orbital make-up of the electronic states", "method": {"name": "r²SCAN+rVV10, with Löwdin's projections of the states", "program": "our DFT code", "known_error": "In our tests on 61 crystals, our DFT code and VASP agreed within 0.05 eV on a centre and 1 point on a share nine times in ten, but another choice of orbitals often changes a share by 10 to 60% of itself, and typically moves a centre by 0.1 eV, or by 0.3 for an early metal's d and 0.7 for a metal's p."}, "notes": ["Our DFT code projects the states on free atoms' orbitals, made orthogonal by Löwdin's method, and our own script averages over energy, so counts and shares are approximate.", "A shell's centre is the mean energy of the middle 80% of its filled states, over all its element's atoms, and its marks are the means around their 10% and 90% points. Its count includes its share of the bonds, so a formally empty shell has one too.", "Energies are from the Fermi level, and states are counted down to −17 eV. A shell may have gaps between its marks, so its centre is a mean and needn't be a level. Weight in a distant band can pull a mark far out, and the centre too.", "Densities of states are of both spins, and are converged to about 5%, except beside narrow peaks and in dips. Those at the Fermi level are averaged over about 0.1 eV, so beside a steep edge they take in its tail.", "The rest of the states lies in shells that aren't named, such as most elements' outer s, or in no orbital, as between the atoms. Most metals' empty p shells aren't projected on, so their neighbours' counts and shares take in part of that weight.", "These states are calculated without spin–orbit coupling, which would split Hf 5d and Se 4p."], "values": {"filled_shells": {"Hf 5d": {"electrons_per_atom": 3.0, "centre_eV": null, "lower_mark_eV": null, "upper_mark_eV": -1.3}, "P 3p": {"electrons_per_atom": 3.4, "centre_eV": null, "lower_mark_eV": null, "upper_mark_eV": -2.3}, "Se 4p": {"electrons_per_atom": 4.5, "centre_eV": -4.18, "lower_mark_eV": -6.2, "upper_mark_eV": -2.7}}, "states_at_the_fermi_level_per_eV_per_atom": 0.24, "mean_states_per_eV_per_atom_in_ranges_from_the_fermi_level": {"−1.5 to 0 eV": 0.15, "−0.3 to 0 eV": 0.21, "0 to 0.3 eV": 0.25, "0 to 1.5 eV": 0.53}, "shares_at_the_fermi_level_percent": {"Hf 5d": 59, "P 3p": 14, "Se 4p": 12, "the rest": 16}, "states_at_the_fermi_level_per_eV_per_atom_of_its_element": {"Hf 5d": 0.43, "P 3p": 0.1, "Se 4p": 0.084}}, "structure": {"origin_choice": 2, "cell": {"a": 3.554, "c": 9.172}, "sites": [["Hf", "2c", 0.25, 0.25, 0.2116], ["P", "2a", 0.75, 0.25, 0], ["Se", "2c", 0.25, 0.25, 0.6565]], "relaxed_in": "r²SCAN+rVV10", "starting_structure": "a calculated one from the Alexandria database"}, "ground_state": {"method": "r²SCAN+rVV10", "program": "our DFT code", "energy_above_hull_meV_per_atom": 79, "magnetic_order": "none"}, "notes_on_the_results": {"notes": ["Part of Hf 5d lies far down, among the s bands, which pull its lower mark down to −11.7 eV, and can pull its centre too, which comes out at −4.69 eV, so neither is given as a value.", "Part of P 3p lies far down, among the s bands, which pull its lower mark down to −10.5 eV, and can pull its centre too, which comes out at −5.49 eV, so neither is given as a value.", "Within 1.5 eV of the Fermi level the density of states, per eV and atom and averaged over about 0.1 eV, is highest (0.70) at +0.90 eV. Within 1.5 eV of the Fermi level it is lowest (0.13) at −1.30 eV."]}, "run_times": {"this_property": ["Our DFT code, r²SCAN+rVV10 single point with density of states (6 atoms, 400 k-points, 2,527-point k-mesh for the density of states): 10 s on 16 vCPUs (Intel Xeon)."]}}